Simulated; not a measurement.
{"formula": "RuAl5", "space_group": "I4/mcm", "property": "electric field gradients and quadrupole couplings", "method": {"name": "r²SCAN", "program": "dft", "known_error": "In our tests on 74 crystals, 83 quadrupole couplings of various elements lay typically 10% from the measured ones, and within 25% four times in five, though small ones can be far off."}, "notes": ["The gradients are for atoms at rest. Vzz is the tensor's principal value of largest size. A coupling is the size of eQVzz/h, for the isotope's tabulated quadrupole moment Q (Stone, IAEA, INDC(NDS)-0833, 2021). A site's number counts its element's sites in the structure's order."], "caution": "Some of these results are doubtful; see the notes after them.", "structure": {"cell": {"a": 6.396, "c": 9.699}, "sites": [["Ru", "4a", 0, 0, 0.25], ["Al", "4c", 0, 0, 0], ["Al", "16l", 0.1541, 0.6541, 0.1467]], "relaxed_in": "r²SCAN", "starting_structure": "a calculated one from the Alexandria database"}, "values": {"sites": {"Ru": {"Vzz_1e21_V_per_m2": 3.37, "asymmetry": 0.0, "isotope": "101Ru", "quadrupole_coupling_size_MHz": 37.5, "highest_NQR_line_MHz": 11.3}, "Al1": {"Vzz_1e21_V_per_m2": -5.19, "asymmetry": 0.0, "Vzz_axis": "along c (towards a neighbouring Ru)", "isotope": "27Al", "quadrupole_coupling_size_MHz": 18.4, "highest_NQR_line_MHz": 5.52}, "Al2": {"Vzz_1e21_V_per_m2": -2.0, "asymmetry": 0.86, "Vzz_axis": "at right angles to c", "isotope": "27Al", "quadrupole_coupling_size_MHz": 7.09, "highest_NQR_line_MHz": 1.92}}}, "ground_state": {"method": "r²SCAN", "program": "dft", "energy_above_hull_meV_per_atom": 59, "magnetic_order": "none"}, "notes_on_the_results": {"notes": ["By Löwdin's projections, Al1's p orbital along the axis of Vzz holds 0.82 electrons, and the two across it 0.64 each on average; Al2's p orbital along the axis of Vzz holds 0.75 electrons, and the two across it 0.67 each on average. These counts move charge from anions to cations, so they compare only between sites with like neighbours, and to about 0.03 electron. In our tests an imbalance of under 0.2 electron followed the gradient poorly.", "At Ru, a coarser mesh of k-points may change the gradient by up to a quarter, or by 0.04 × 10²¹ V/m² where it is small.", "Where the asymmetry is near 1, Vzz's sign and axis say little."]}, "run_times": {"this_property": ["r²SCAN single point with electric field gradients (12 atoms, 10×10×10 k-mesh): 5 s on 16 vCPUs (AMD EPYC).", "r²SCAN single point with electric field gradients (12 atoms, 432 k-points): 8 s on 4 vCPUs (AMD EPYC).", "r²SCAN single point (12 atoms, 432 k-points): 12 s on 4 vCPUs (AMD EPYC).", "Together these used 2.7 vCPU-minutes."]}}